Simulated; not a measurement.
{"formula": "MgCo(OH)2Cl2", "space_group": "P3m1", "property": "magnetic ground state among collinear orders", "method": {"name": "r²SCAN+U+rVV10 (U = 2.3 eV on Co)", "program": "dft", "known_error": "On oxides and halides with a U in our tests, it told rightly whether a magnet has a net moment or is an antiferromagnet in 158 of 184, missed measured ordered moments by 0.3 μB on average, and gave an order to 10 of 11 that really have none. Its competing phases and elements may have used any of our builds. Put on one zero, their energies agreed within 0.13 meV per atom in nine of ten, but about one magnetic run in fifty ended in another state."}, "notes": ["The moments are spins alone, and a site's is that within a sphere whose radius is about 0.4 of its atom's shortest bond.", "A label such as O2 counts that element's sites, in the structure's order.", "In our tests on oxides, the gap in r²SCAN with a U missed measured ones by 0.5 eV on average, and was about as often too wide as too narrow."], "caution": "Some of these results are doubtful; see the notes after them.", "structure": {"cell": {"a": 3.365, "c": 10.165}, "sites": [["Mg", "1a", 0, 0, 0], ["Co", "1b", "1/3", "2/3", 0.4989], ["O", "1c", "2/3", "1/3", 0.0754], ["O", "1c", "2/3", "1/3", 0.574], ["H", "1c", "2/3", "1/3", 0.1707], ["H", "1c", "2/3", "1/3", 0.6694], ["Cl", "1a", 0, 0, 0.3428], ["Cl", "1b", "1/3", "2/3", 0.8386]], "relaxed_in": "r²SCAN+U+rVV10 (U = 2.3 eV on Co)", "starting_structure": "a calculated one from the Open Quantum Materials Database"}, "values": {"magnetic_order": "ferromagnetic", "kind_of_order_is_decided_in_this_method": false, "net_moment_μB_per_formula_unit": 3.0, "magnetisation_T": 0.35, "site_moments_μB": {"Co": 2.61, "O2": 0.05, "Cl1": 0.08}, "list_of_orders": [{"order": "spins opposed in none of the Co–Co pairs at 3.36 Å, none at 5.83 Å and all at 10.16 Å", "energy_meV_per_magnetic_atom": 0.0}, {"order": "spins opposed in none of the Co–Co pairs at 3.36 Å, none at 5.83 Å and half at 10.16 Å", "energy_meV_per_magnetic_atom": 0.0}, {"order": "parallel spins", "energy_meV_per_magnetic_atom": 0}, {"order": "spins opposed in 1/3 of the Co–Co pairs at 3.36 Å, 2/3 at 5.83 Å and none at 10.16 Å", "energy_meV_per_magnetic_atom": 2.6}]}, "ground_state": {"method": "r²SCAN+U+rVV10", "program": "dft", "energy_above_hull_meV_per_atom": 30}, "notes_on_the_results": {"notes": ["By their coarse meshes of k-points, the list's energies can be several meV off.", "The magnetic order is undecided, since the lowest states are too close to rank with confidence. One of them has opposed spins and no net moment, and the values are for another.", "This is the lowest state found from eight collinear starts. The list's distances and energies, per Co, are from rougher runs with fewer k-points, on the structure relaxed from parallel spins. With the full k-points, and relaxed only where that promised a gain, the best other state lies within 0.1 meV per Co of it. The list leaves out further states, from +6.3 up.", "The electrons with a U may settle in several states, and this is the lowest that a search found in this cell."]}}